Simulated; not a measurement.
{"formula": "SrTiN2", "space_group": "P4/nmm", "property": "point defect", "of": {"defect": "interstitial N"}, "method": {"name": "r²SCAN supercell at one k-point, searched from several starting structures in PBEsol, corrected for its size, and set against HSE06's band edges", "program": "VASP 6.6.1, with our DFT code for the band edges and the permittivity, and pydefect 0.10.1 for the correction", "known_error": "This sort of defect wasn't checked systematically, but donors' levels deeper than 0.1 eV were 0.4 eV from measured ones on average, and anion vacancies' 0.6 eV; formation energies were 0.5 eV off for Schottky and Frenkel pairs, nearly all in halides, and a like calculation of neutral oxygen vacancies was 0.8 eV off."}, "notes": ["Charges from +1 to −3 were calculated, in a supercell of 64 atoms whose images lie 10.9 Å apart. There, at one mean-value k-point, away from Γ, VASP relaxed 18 defect structures with PBEsol, and then, with r²SCAN, the best at each charge that the defect held. A relaxation stops, often at its first step in the second functional, once it is predicted to gain under 4 meV more in the first or 8 meV in the second, and that gain is counted. One that runs out of steps may have up to 50 meV left. The size correction (after Kumagai and Oba) uses a static permittivity of 19 to 28 by axis.", "N₂ is taken as no richer than at 1000 K and 1 bar, and all else is at 0 K.", "Each charge's spin was chosen at a k-point that splits degenerate levels, and in PBEsol unless another came close there, so a higher one may be the true one. Only its likeliest places were calculated, so a lower one may have been missed. Only the nearest neighbours are listed, so longer bonds may be left out.", "The remaining notes are on the crystal's structure and ground state.", "The gap in r²SCAN is typically 20 to 30% too narrow, by our tests."], "caution": "Some of these results are doubtful; see the notes after them.", "structure": {"origin_choice": 2, "cell": {"a": 3.879, "c": 7.706}, "sites": [["Sr", "2c", 0.25, 0.25, 0.3382], ["Ti", "2c", 0.25, 0.25, 0.9133], ["N", "2a", 0.75, 0.25, 0], ["N", "2c", 0.25, 0.25, 0.6765]], "relaxed_in": "r²SCAN", "starting_structure": "a calculated one from the Materials Project"}, "values": {"host_band_gap_eV": 1.96, "stable_charges": [1, 0], "transition_levels": [{"charges": "+1/0", "above_valence_band_eV": 0.82, "below_conduction_band_eV": 1.14}], "formation_energy_with_fermi_level_at_valence_band_top_eV": {"+1": 1.68, "0": 2.5, "-1": 4.47}, "formation_energy_with_fermi_level_in_mid_gap_eV": 2.5, "growth_for_these_energies": {"favours_the_defect": "most", "chemical_potentials_from_elements_at_0_K_eV": {"N": -1.03}, "in_equilibrium_with": ["N₂ gas at 1000 K and 1 bar"]}, "opposite_growth": {"chemical_potentials_from_elements_at_0_K_eV": {"N": -2.55}, "in_equilibrium_with": ["elemental Sr", "solid TiN from the Materials Project"], "adds_to_formation_energy_eV": 1.52}, "unpaired_electrons": {"+1": 0, "0": 1}, "capture_of_a_carrier": {"charge_before": 1, "captures": "electron", "zero_phonon_line_eV": 1.14, "relaxation_energy_eV": 0.59, "mean_phonon_energy_meV": 121, "huang_rhys_factor": 4.9, "classical_barrier_to_nonradiative_capture_eV": 0.12, "emission_peak_if_radiative_eV": null, "emission_width_at_300_K_eV": null}}, "ground_state": {"method": "r²SCAN", "program": "our DFT code", "energy_above_hull_meV_per_atom": 0, "magnetic_order": "none"}, "notes_on_the_results": {"notes": ["Aligned by the mean electrostatic potential, HSE06's valence-band top lies 0.46 eV below r²SCAN's, and its conduction-band bottom 0.32 eV above r²SCAN's, whose gap is 1.17 eV with the supercell's settings. Unless it is said below, a deep level stays put while those edges move, so its depth changes by that edge's shift.", "No negative state was found to be stable in the gap (though the crossing (0/−1) lies only 0.02 eV inside the conduction band).", "At a charge of 0, with one unpaired electron and 82% of the atoms' spin on two N, it has 1 N at 1.35 Å. At a charge of +1, it has 1 N at 1.25 Å.", "At a charge of −1 it or the atoms near it can rearrange, but the best such structure that was found misses being stable by 0.02 eV where it comes nearest: it has 1 N at 1.50 Å, and one N atom has moved 0.8 Å away from it.", "From its element at 0 K, whatever else that would form, it costs 1.03 eV less.", "At a charge of +1 the defect can capture an electron from the conduction-band bottom, which frees 1.14 eV. The atoms then move, by 1.4 amu^½ Å in mass-weighted distance, and give 0.59 eV to phonons, so the emission peaks at 0.54 eV. Of that relaxation, 0.21 eV is the correction for the cell's size, mostly for the ions' polarisation beyond it. The motion and its forces are only those within the cell. By the forces that set off that motion, the phonons' mean energy is 121 meV, and so the Huang–Rhys factor is 4.9. That makes the band 0.63 eV wide at half its height in the cold, and 0.64 eV at 300 K. The two states' parabolas cross 0.12 eV up, which is the classical barrier to capture without light. Any error in HSE06's gap passes into these energies. Stiff modes rule the phonons' mean energy, so the Huang–Rhys factor is a lower bound. By these energies so much of what the capture frees goes to phonons that it would hardly give light, so its peak and width are only for information. In our tests in GaN, this method's emission peaks were 0.15 to 0.9 eV too low.", "With the Fermi level at the valence-band top, the formation energy is 9.88 eV at a charge of −2 and 13.01 eV at −3. By these runs those charges are never stable, and in a larger cell the defect may not keep them."]}, "run_times": {"this_property": ["Our DFT code, r²SCAN single point (8 atoms, 72 k-points): 4 s on 4 vCPUs (AMD EPYC).", "Our DFT code, HSE06 single point with band energies (8 atoms, 128 k-points, bands at 4 k-points): 36 s on 16 vCPUs (Intel Xeon).", "Our DFT code, r²SCAN single point with band energies (8 atoms, 216 k-points, bands at 4 k-points): 6 s on 4 vCPUs (Intel Xeon 6975P-C).", "Our DFT code, r²SCAN DFPT Γ-point phonons, permittivity and Born charges with their ground state (8 atoms, 192 k-points, further k-points of its own for the field's response): 53 s on 4 vCPUs (Intel Xeon 6975P-C).", "pydefect, finite-size charge corrections, 26 runs: 2 to 3 s each on 4 vCPUs, summing to 63 s.", "Its runs, timed or not, include those on the perfect crystal, and any on an element, but not those behind its hull of competing phases."]}}